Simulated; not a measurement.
{"material": "amorphous Hf₉₅Ta₅ oxide", "family": "amorphous high-κ oxides", "design": {"base": "Hf", "second": "Ta", "second_percent": 5, "third": null, "third_percent": 0, "fourth": null, "fourth_percent": 0, "nitrogen": 0}, "nominal_atomic_percent": {"Hf": 31.4, "O": 66.94, "Ta": 1.65}, "method": "One cell of this glass, which learned potentials quenched from the melt and DFT then relaxed. One cell's values scatter about the glass's. Springs kept the hot anions from pairing. So fast a quench leaves more disorder than a real glass has, and the composition may really crystallise or unmix. VASP then calculated the cells in r²SCAN+rVV10 at one k-point, without spin. A cell counts as relaxed if no force is over 0.15 eV/Å. A learned potential proposes how the ions follow a strain or a field, and directions in which it slides are pinned. That can leave one cell's modulus a fifth too high. The moduli are Voigt's averages, an upper bound. Neighbours are counted within 1.32 times the cation's usual distance to its three nearest anions, and their means are over the cations. The mean bond length averages each kind of bond's median. The formation energy is from the elements' crystals and molecules, whose runs had their own cutoff and k-meshes, with no correction. The electrons' responses are plain r²SCAN's. The spectrum is of independent electrons on a finer mesh, with the empty bands raised by HSE06's shift. Tauc's line is fitted where α is 30,000 to 200,000 per cm, and no gap is given where it ends well below the cells' lowest transitions. The index is at 633 nm, from ε∞ in a finite field, with that spectrum's dispersion.", "check_against_measurements": {"summary": "Against measurements on dense films and bulk glasses of oxides and oxynitrides, this method's mean error, and its root-mean-square error in a change, were: density 1% low and 5% (45 cases); Young's modulus 18% low and 21% (29 cases); index 1% high and 3% (34 cases); dielectric constant κ 3% low and 37% (76 cases); Tauc gap 13% low and 23% (31 cases, and 1 with no value). Over amorphous materials of all sorts, they were 1% high and 2% for 50 bond lengths, and 1% high and 13% for 53 coordination numbers. No formation energy or thermal conductivity was compared.", "properties": {"density": {"bar": "met", "least_change_taken_as_resolved": "12%"}, "Young's modulus": {"bar": "missed, with an error in a change of 21% (23% among films), against a bar of 11% and 64% for predicting no change", "least_change_taken_as_resolved": "26%"}, "refractive index": {"bar": "missed, with an error in a change of 4.1% among films, against a bar of 3.5% and 19% for predicting no change", "least_change_taken_as_resolved": "7%"}, "dielectric constant κ": {"bar": "missed, with an error in a change of 37% (45% among films), against a bar of 15% and 90% for predicting no change", "least_change_taken_as_resolved": "57%"}, "Tauc gap": {"bar": "missed, with an error in a change of 23%, against a bar of 9% and 39% for predicting no change", "least_change_taken_as_resolved": "26%"}, "mean bond length": {"bar": "missed, with an error in a change of 2.7% among films, against a bar of 2% and 22% for predicting no change", "least_change_taken_as_resolved": "4%"}, "mean coordination number": {"bar": "missed, with an error in a change of 13% (15% among films), against a bar of 10% and 69% for predicting no change", "least_change_taken_as_resolved": "17%"}}}, "atoms_in_the_cell": {"Hf": 31, "O": 67, "Ta": 2}, "density_g_per_cm3": 9.415, "youngs_modulus_gpa": 142.785, "mean_coordination": 6.303, "mean_bond_length_angstrom": 2.097, "formation_energy_ev_per_atom": -3.677, "bulk_modulus_gpa": 126.761, "shear_modulus_gpa": 54.404, "failures": [], "structure_from_the_learned_potential": {"cubic_cell_side_angstrom": 10.735, "positions_angstrom": {"Hf": [[5.425, 5.054, 2.868], [3.174, 7.223, 2.799], [0.526, 5.256, 3.148], [5.822, 10.253, 6.088], [5.253, 8.371, 9.856], [5.11, 10.117, 1.917], [3.147, 5.151, 0.273], [1.909, 8.709, 10.568], [8.046, 6.934, 8.868], [10.468, 6.235, 0.129], [7.601, 10.68, 9.59], [8.183, 4.576, 5.761], [7.653, 7.458, 1.936], [1.038, 0.563, 7.614], [5.852, 6.919, 5.381], [2.889, 10.152, 4.768], [8.582, 3.357, 9.457], [0.69, 1.293, 3.65], [0.087, 6.793, 6.326], [4.407, 2.439, 5.36], [3.409, 8.279, 7.342], [5.655, 4.822, 8.272], [6.049, 2.263, 0.472], [0.516, 3.427, 6.026], [7.878, 0.449, 3.151], [3.013, 5.187, 6.247], [8.857, 9.28, 6.306], [8.211, 1.57, 6.734], [10.583, 8.674, 3.028], [3.168, 2.624, 2.091], [8.604, 3.875, 2.366]], "O": [[2.064, 9.716, 6.762], [0.748, 9.524, 1.374], [3.908, 9.382, 0.373], [10.298, 4.507, 1.46], [5.973, 10.463, 3.825], [9.998, 8.111, 5.044], [1.269, 5.067, 10.092], [9.868, 5.125, 6.695], [8.485, 1.516, 8.759], [4.799, 3.825, 1.178], [3.995, 6.046, 4.324], [7.151, 6.036, 7.038], [1.452, 1.468, 1.752], [2.61, 3.116, 0.104], [7.26, 8.755, 9.267], [8.091, 2.804, 0.624], [1.346, 7.252, 3.586], [8.522, 7.103, 0.116], [6.181, 7.181, 3.364], [2.618, 3.358, 5.448], [3.955, 4.87, 9.233], [4.454, 6.308, 1.514], [5.924, 0.943, 9.761], [6.259, 8.6, 0.997], [6.538, 3.683, 9.688], [9.272, 5.258, 9.403], [4.039, 0.546, 6.008], [8.559, 0.16, 5.067], [7.629, 2.418, 3.271], [0.412, 3.245, 3.789], [0.402, 7.738, 9.782], [9.41, 7.726, 7.554], [0.991, 10.013, 4.112], [10.702, 2.337, 10.328], [2.407, 1.853, 8.44], [2.044, 6.992, 1.021], [7.007, 8.524, 5.773], [0.95, 1.381, 5.745], [1.103, 5.325, 5.168], [5.016, 9.336, 8.018], [7.634, 3.51, 7.448], [7.254, 5.269, 1.944], [7.388, 10.457, 7.409], [9.934, 10.614, 7.332], [1.694, 4.372, 7.586], [1.96, 6.955, 6.869], [4.712, 3.942, 6.686], [6.494, 5.044, 4.719], [3.314, 7.76, 9.291], [1.167, 10.553, 9.763], [6.067, 6.541, 9.398], [10.046, 6.923, 2.125], [3.56, 9.173, 3.044], [4.673, 3.247, 3.57], [9.239, 5.056, 3.969], [10.714, 2.587, 7.895], [2.37, 4.664, 2.339], [9.862, 0.742, 2.456], [6.878, 0.439, 1.352], [6.325, 1.592, 5.952], [4.467, 1.231, 1.443], [4.523, 6.508, 6.942], [2.891, 1.244, 3.793], [9.234, 10.6, 0.01], [9.261, 2.824, 5.567], [8.567, 9.056, 2.788], [4.34, 8.723, 5.501]], "Ta": [[1.43, 3.248, 9.211], [0.12, 0.603, 0.498]]}}, "structure_relaxed_by_dft": {"cubic_cell_side_angstrom": 10.711, "positions_angstrom": {"Hf": [[5.419, 5.048, 2.833], [3.162, 7.196, 2.772], [0.539, 5.269, 3.146], [5.774, 10.212, 6.163], [5.26, 8.302, 9.853], [5.107, 10.113, 1.89], [3.15, 5.154, 0.232], [1.922, 8.687, 10.548], [8.037, 6.907, 8.825], [10.453, 6.26, 0.127], [7.568, 10.623, 9.648], [8.162, 4.568, 5.71], [7.673, 7.445, 1.922], [1.072, 0.441, 7.611], [5.843, 6.917, 5.341], [2.902, 10.096, 4.74], [8.677, 3.32, 9.4], [0.681, 1.308, 3.703], [0.099, 6.81, 6.3], [4.371, 2.393, 5.325], [3.423, 8.183, 7.343], [5.676, 4.76, 8.222], [6.043, 2.278, 0.433], [0.484, 3.456, 6.044], [7.84, 0.45, 3.163], [3.019, 5.15, 6.209], [8.822, 9.279, 6.307], [8.173, 1.572, 6.743], [10.547, 8.689, 3.049], [3.152, 2.636, 2.088], [8.609, 3.865, 2.319]], "O": [[2.05, 9.617, 6.749], [0.795, 9.493, 1.395], [3.901, 9.33, 0.383], [10.311, 4.528, 1.446], [5.945, 10.461, 3.795], [9.964, 8.126, 5.028], [1.264, 5.08, 10.035], [9.834, 5.157, 6.639], [8.392, 1.477, 8.775], [4.778, 3.835, 1.147], [3.994, 6.047, 4.297], [7.144, 6.03, 6.987], [1.448, 1.466, 1.798], [2.569, 3.122, 0.117], [7.23, 8.709, 9.211], [8.109, 2.815, 0.604], [1.342, 7.27, 3.593], [8.517, 7.123, 0.103], [6.171, 7.177, 3.327], [2.595, 3.338, 5.414], [3.958, 4.805, 9.178], [4.449, 6.328, 1.461], [5.862, 0.886, 9.757], [6.286, 8.612, 0.972], [6.549, 3.623, 9.636], [9.241, 5.271, 9.387], [3.986, 0.515, 6.026], [8.572, 0.182, 5.057], [7.613, 2.435, 3.252], [0.423, 3.262, 3.795], [0.41, 7.742, 9.725], [9.405, 7.73, 7.527], [0.992, 10.008, 4.14], [10.666, 2.297, 10.343], [2.302, 1.841, 8.392], [1.994, 6.963, 1.021], [6.984, 8.53, 5.746], [0.9, 1.41, 5.825], [1.106, 5.328, 5.155], [4.989, 9.3, 8.016], [7.618, 3.511, 7.416], [7.254, 5.266, 1.924], [7.374, 10.419, 7.413], [9.901, 10.629, 7.345], [1.708, 4.336, 7.553], [1.963, 6.891, 6.888], [4.715, 3.91, 6.625], [6.475, 5.041, 4.67], [3.325, 7.677, 9.298], [1.192, 10.515, 9.752], [6.073, 6.481, 9.361], [10.007, 6.945, 2.127], [3.578, 9.143, 3.03], [4.656, 3.247, 3.547], [9.229, 5.056, 3.941], [10.489, 2.841, 7.997], [2.397, 4.704, 2.342], [9.858, 0.714, 2.47], [6.899, 0.455, 1.318], [6.285, 1.553, 5.95], [4.462, 1.252, 1.444], [4.534, 6.463, 6.918], [2.887, 1.239, 3.821], [9.242, 10.523, 0.028], [9.233, 2.812, 5.546], [8.535, 9.062, 2.789], [4.334, 8.671, 5.5]], "Ta": [[1.379, 3.264, 9.199], [0.134, 0.573, 0.543]]}}, "run_times": ["melt and quench on the learned potential PET-MAD-S 1.6 (with VASP's single points, to correct its pressure), 5 runs (100 atoms): 3,128 to 9,384 s each on 4 vCPUs (AMD EPYC, Intel Xeon).", "r²SCAN+rVV10 relaxation in VASP, 6 runs (99 to 100 atoms): 277 to 824 s each on 16 vCPUs (AMD EPYC, Intel Xeon).", "r²SCAN response to a field in VASP, 4 runs (99 to 100 atoms): 879 to 1,880 s each on 16 vCPUs (AMD EPYC, Intel Xeon).", "r²SCAN+rVV10 force constants in VASP, 4 runs (99 to 100 atoms): 550 to 951 s each on 16 vCPUs (AMD EPYC).", "r²SCAN+rVV10 elastic constants in VASP, 6 runs (99 to 100 atoms): 887 to 1,544 s each on 16 vCPUs (AMD EPYC, Intel Xeon).", "HSE06 levels in VASP, 4 runs (99 to 100 atoms): 216 to 419 s each on 16 vCPUs (AMD EPYC, Intel Xeon).", "r²SCAN optical spectrum in VASP, 4 runs (99 to 100 atoms): 643 to 817 s each on 16 vCPUs (AMD EPYC, Intel Xeon).", "melt and quench on the learned potential PET-MAD-S 1.6 (99 atoms): 3,423 s on 4 vCPUs (Intel Xeon)."]}